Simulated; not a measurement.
{"formula": "BaNi12B6", "space_group": "R-3m", "property": "orbital make-up of the electronic states", "method": {"name": "r²SCAN, with Löwdin's projections of the states", "program": "our DFT code", "known_error": "In our tests on 61 crystals, our DFT code and VASP agreed within 0.05 eV on a centre and 1 point on a share nine times in ten, but another choice of orbitals often changes a share by 10 to 60% of itself, and typically moves a centre by 0.1 eV, or by 0.3 for an early metal's d and 0.7 for a metal's p."}, "notes": ["Our DFT code projects the states on free atoms' orbitals, made orthogonal by Löwdin's method, and our own script averages over energy, so counts and shares are approximate.", "A shell's centre is the mean energy of the middle 80% of its filled states, over all its element's atoms, and its marks are the means around their 10% and 90% points. Its count includes its share of the bonds, so a formally empty shell has one too.", "Energies are from the Fermi level, and states are counted down to −12 eV, or −17 for Ba 5p and B 2p. A shell may have gaps between its marks, so its centre is a mean and needn't be a level. Weight in a distant band can pull a mark far out, and the centre too.", "Densities of states are of both spins, and are converged to about 5%, except beside narrow peaks and in dips. Those at the Fermi level are averaged over about 0.1 eV, so beside a steep edge they take in its tail.", "The rest of the states lies in shells that aren't named, such as most elements' outer s, or in no orbital, as between the atoms. Most metals' empty p shells aren't projected on, so their neighbours' counts and shares take in part of that weight.", "The empty d shell of Ba is projected on for the shares, and not for the counts.", "The d shell of Ba is wide enough to take in part of the neighbours' states, so its weight at the Fermi level can be too high.", "These states are calculated without spin–orbit coupling, which would split Ba 5p."], "values": {"filled_shells": {"Ba 5p": {"electrons_per_atom": 6.0, "centre_eV": -12.91, "lower_mark_eV": -13.1, "upper_mark_eV": -10.2}, "Ni 3d": {"electrons_per_atom": 8.8, "centre_eV": -2.4, "lower_mark_eV": -4.6, "upper_mark_eV": -0.9}, "B 2p": {"electrons_per_atom": 2.8, "centre_eV": -4.44, "lower_mark_eV": -7.1, "upper_mark_eV": -1.8}}, "states_at_the_fermi_level_per_eV_per_atom": 0.47, "mean_states_per_eV_per_atom_in_ranges_from_the_fermi_level": {"−1.5 to 0 eV": 1.01, "−0.3 to 0 eV": 0.47, "0 to 0.3 eV": 0.47, "0 to 1.5 eV": 0.41}, "shares_at_the_fermi_level_percent": {"Ni 3d": 68, "B 2p": 20, "Ba 5d": 3, "the rest": 10}, "states_at_the_fermi_level_per_eV_per_atom_of_its_element": {"Ba 5d": 0.23, "Ni 3d": 0.5, "B 2p": 0.3}}, "structure": {"cell": {"a": 9.627, "c": 7.385}, "sites": [["Ba", "3a", 0, 0, 0], ["Ni", "18g", 0.367, 0, 0.5], ["Ni", "18h", 0.093, 0.907, 0.3738], ["B", "18h", 0.1385, 0.8615, 0.631]], "relaxed_in": "r²SCAN", "starting_structure": "a measured one from the Crystallography Open Database"}, "ground_state": {"method": "r²SCAN", "program": "our DFT code", "energy_above_hull_meV_per_atom": 0, "magnetic_order": "none"}, "notes_on_the_results": {"notes": ["Within 1.5 eV of the Fermi level the density of states, per eV and atom and averaged over about 0.1 eV, is highest (2.28) at the lower end of that range. Within 1.5 eV of the Fermi level it is lowest (0.32) at the upper end of that range."]}, "run_times": {"this_property": ["Our DFT code, r²SCAN single point with density of states, 2 runs (19 atoms, 7×7×7 k-mesh, 12×12×12 k-mesh for the density of states): 35 to 39 s each on 16 vCPUs (AMD EPYC).", "Of these, the runs added for the analysis of the shells (methods run: r²SCAN) used 9.3 vCPU-minutes.", "Of these, the runs added for the analysis of the Fermi level (methods run: r²SCAN) used 10 vCPU-minutes.", "A calculation may also rest on runs that weren't added for it."]}}